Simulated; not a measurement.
{"formula": "KLiO", "space_group": "Cmce", "property": "electric field gradients and quadrupole couplings", "method": {"name": "r²SCAN", "program": "dft", "known_error": "In our tests on 74 crystals, 83 quadrupole couplings of various elements lay typically 10% from the measured ones, and within 25% four times in five, though small ones can be far off."}, "notes": ["The gradients are for atoms at rest. Vzz is the tensor's principal value of largest size. A coupling is the size of eQVzz/h, for the isotope's tabulated quadrupole moment Q (Stone, IAEA, INDC(NDS)-0833, 2021).", "The remaining notes are on the crystal's structure and ground state.", "The gap in r²SCAN is typically 20 to 30% too narrow, by our tests."], "structure": {"cell": {"a": 8.586, "b": 6.357, "c": 6.392}, "sites": [["K", "8d", 0.1771, 0, 0], ["Li", "8f", 0, 0.1249, 0.3739], ["O", "8f", 0, 0.1699, 0.6668]], "relaxed_in": "r²SCAN", "starting_structure": "a calculated one from the Materials Project"}, "values": {"sites": {"K": {"Vzz_1e21_V_per_m2": 0.84, "asymmetry": 0.52, "isotope": "39K", "quadrupole_coupling_size_MHz": 1.22, "highest_NQR_line_MHz": 0.636}, "Li": {"Vzz_1e21_V_per_m2": 0.63, "asymmetry": 0.3, "Vzz_axis": "along a", "isotope": "7Li", "quadrupole_coupling_size_MHz": 0.61, "highest_NQR_line_MHz": 0.309}, "O": {"Vzz_1e21_V_per_m2": 4.02, "asymmetry": 0.2, "isotope": "17O", "quadrupole_coupling_size_MHz": 2.49, "highest_NQR_line_MHz": 0.741}}}, "ground_state": {"method": "r²SCAN", "program": "dft", "energy_above_hull_meV_per_atom": 8, "magnetic_order": "none"}, "run_times": {"this_property": ["r²SCAN single point with electric field gradients (12 atoms, 192 k-points): 8 s on 4 vCPUs (AMD EPYC)."]}}